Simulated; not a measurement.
{"subject": "Diffusion of one Cu adatom at a B step (with a triangular microfacet) of Ir(111)", "series": ["Adatoms at a B step (with a triangular microfacet) of Ir(111), in which the adatom changes", "Cu adatoms at a B step (with a triangular microfacet) of metals' close-packed faces, in which the substrate's metal changes"], "substrate": "The cell has Ir₉₆ and one adatom, in 10.84 × 12.72 Å at 90°, and is 24.9 Å high. It was cut from the fcc crystal (a = 3.834 Å in r²SCAN+rVV10), with close-packed rows along x, and its lowest 48 atoms are held. The slab is the vicinal (3 3 2) face, whose straight steps have no kinks and lie only five or six rows apart. The clean slab was relaxed in each semilocal method, also from one random shake, which found nothing lower by over 0.02 eV. No other reconstruction was tried, whatever the real face does.", "method": {"r²SCAN+rVV10": "Plane-wave PAW in the DFT code, with a cutoff of 570 eV (the middle of a smooth one), 3 × 3 k-points centred on Γ, Gaussian smearing of 0.15 eV extrapolated to zero, and a dipole correction. Sites and saddles were run without spin, unless a test of each found a lower magnetic state. Each site and saddle is converged to 0.03 eV/Å on DFT's own forces, and each saddle's DFT curvature along its path is negative or nearly zero, unless a doubt says otherwise. Forces had an SCF tolerance of 1e-6 eV an atom, which is looser than the default. Each energy had the default, and the program's search for lower electronic states.", "PBEsol": "Converged in the same way at its own lattice constant (-0.1%), with a cutoff of 420 eV. Its points began at r²SCAN+rVV10's, and it had no search of its own for other sites or paths.", "RPBE": "Converged in the same way at its own lattice constant (+1.4%), with a cutoff of 420 eV. Its points began at r²SCAN+rVV10's, and it had no search of its own for other sites or paths.", "search": "The learned potential PET-MAD-S v1.6.0, corrected to this case's 29 r²SCAN+rVV10 points, proposed the structures. From 19 unlike places it found 8 sites and traced 3 paths between sites, and 3 exchanges with one surface atom, of which DFT followed the lowest if it came within about 0.6 eV of the hops. Every energy here is DFT's, but which sites a saddle joins, and the stability of each point in other directions, rest on that corrected potential. An exchange that DFT didn't follow can still end far below the adatom's lowest site.", "left_out": "The energies have no zero-point or thermal part, and no spin–orbit coupling. The cell is neutral, and the surface has no defects but those named."}, "known_errors": ["Against 5 measured barriers along steps, r²SCAN+rVV10's median error is 35% (0.27 eV), and against 10 measured Ehrlich–Schwoebel barriers it is 0.15 eV (120% of their mean size), with 0.68 eV the worst. PBEsol's are 39% and 136%, and RPBE's 30% and 98%. Always guessing the median measured value would err by 18% and 0.05 eV (44%), so both miss our marks. It was noticed afterwards that one measured descent probably counts from a trap at the step's brink. Counted so, r²SCAN+rVV10's median error falls to 0.10 eV (85%), which still misses. Real steps have kinks, at which descent can be easier. On flat faces, mostly of metals, r²SCAN+rVV10's barriers have a median error of 26% against 87 measurements, which misses our mark of 20%.", "Against 26 measured adsorption energies of metal atoms, nearly all on metals, r²SCAN+rVV10's median error is 26% (0.53 eV; always guessing the measured median gives 15%), and it binds too strongly in 21. That misses our mark of 10%.", "A harder search from other starts, begun on another potential, was made for 7 random cases of this sort (1 slower one had not ended, and may do worse). It changed none of 27 barriers by over 0.03 eV, and 1 more had a value in only one of the searches. Rearranged structures are only met by chance, and it met one over 0.1 eV below the usual search's lowest in none of those cases.", "In 4 random cases at steps, one more layer with a finer k-mesh and more vacuum changed barriers by a mean of 0.02 eV (4% of their mean size) and at most 0.05 eV, and adsorption energies by a mean of 0.01 eV (1% or less of their mean size) and at most 0.01 eV. It changed one case's Ehrlich–Schwoebel barriers by more, from +0.09 to -0.06 eV by a hop, and from -0.07 to -0.16 by exchange. Wider terraces weren't tried. "], "meanings": "An adsorption energy is from the clean slab and the free atom, and is negative where the atom binds. The terrace's hop runs along the step, between the first and second rows behind the edge's own. A barrier for descending counts from the lowest site at the brink, or from the terrace's if the brink has none. An Ehrlich–Schwoebel barrier is the descent's saddle less that of the terrace's hop. In an exchange the adatom takes the place of an atom of the edge, and pushes it out to the step's foot. Exchange on the terrace and along the foot isn't covered, though on some (100) faces it is the terrace's easier move.", "doubts": ["Some of these results are doubtful; see the notes after them."], "energies_eV": {"barrier for hopping on the terrace": {"r²SCAN+rVV10": 0.169, "PBEsol": 0.168, "RPBE": 0.14}, "barrier for hopping along the step's foot": {"r²SCAN+rVV10": 0.547, "PBEsol": 0.558, "RPBE": 0.45}, "barrier for descending by a hop": {"r²SCAN+rVV10": 0.419, "PBEsol": 0.404, "RPBE": 0.328}, "Ehrlich–Schwoebel barrier, by a hop": {"r²SCAN+rVV10": 0.238, "PBEsol": 0.188, "RPBE": 0.135}, "energy at the step's foot, from the terrace": {"r²SCAN+rVV10": -0.694, "PBEsol": -0.709, "RPBE": -0.499}, "adsorption energy at the step's foot": {"r²SCAN+rVV10": -4.359, "PBEsol": -4.296, "RPBE": -3.264}}, "agreement_between_methods": ["The barrier for hopping along the step's foot spans 0.108 eV among these 3 methods, or 21% of their mean size.", "The adsorption energy at the step's foot spans 1.095 eV among these 3 methods, or 28% of their mean size.", "They agree on the sign of each energy that more than one of them gives."], "rates_per_second": {"about": "At 25, 100, 250 and 400 °C, for crossing one copy of that saddle from the site that its barrier counts from, by transition-state theory with no tunnelling or recrossing. Every method takes r²SCAN+rVV10's prefactors, which treat the adatom alone, on a held slab, as a quantum harmonic oscillator. The prefactors haven't been checked against measurements, and an error of 0.1 eV in a barrier changes a rate 49-fold at 25 °C and 5.6-fold at 400 °C.", "hopping on the terrace": {"prefactor": "2.2e12, 2.2e12, 2.2e12, 2.2e12 (from vibrations of 2.7, 3.0 and 6.3 THz at the site, and 3.7 and 6.4 THz across the saddle)", "note": "The barrier is under 3 kT from 400 °C in r²SCAN+rVV10, PBEsol and RPBE. The motion is then no longer by separate hops, and the rate is only a scale.", "r²SCAN+rVV10": "3.0e9, 1.1e10, 5.2e10, 1.2e11", "PBEsol": "3.2e9, 1.2e10, 5.3e10, 1.2e11", "RPBE": "9.4e9, 2.8e10, 9.8e10, 2.0e11", "fastest_over_slowest": "3.1, 2.5, 1.9, 1.6"}, "hopping along the step's foot": {"prefactor": "2.4e12, 2.4e12, 2.4e12, 2.4e12 (from vibrations of 2.6, 4.2 and 6.0 THz at the site, and 4.7 and 5.8 THz across the saddle)", "r²SCAN+rVV10": "1.3e3, 9.7e4, 1.3e7, 1.9e8", "PBEsol": "8.8e2, 6.9e4, 1.0e7, 1.6e8", "RPBE": "5.9e4, 2.0e6, 1.1e8, 1.0e9", "fastest_over_slowest": "67, 29, 11, 6.4"}, "descending by a hop": {"prefactor": "2.3e12, 2.3e12, 2.3e12, 2.3e12 (from vibrations of 2.8, 2.9 and 6.3 THz at the site, and 3.7 and 6.1 THz across the saddle)", "r²SCAN+rVV10": "1.9e5, 5.0e6, 2.1e8, 1.7e9", "PBEsol": "3.4e5, 8.0e6, 2.9e8, 2.2e9", "RPBE": "6.6e6, 8.5e7, 1.6e9, 8.0e9", "fastest_over_slowest": "35, 17, 7.5, 4.8"}}, "sites_and_saddles_in_r²SCAN+rVV10": {"terrace site": {"nearest_neighbours_A": "2 Ir at 2.49, 1 Ir at 2.50", "distance_beyond_the_edge's_row_A": -2.98, "height_over_the_edge's_row_A": 1.97, "most_displaced_atom_of_the_slab": "Ir, by 0.04 Å", "adatom's_Bader_charge_e": 0.3, "adatom's_Hirshfeld_moment_muB": 0.0, "change_in_the_work_function_eV": -0.42, "atoms_around_the_adatom_A": "Cu 0.00 0.00 0.00; Ir 1.39 1.07 -1.77; Ir -1.39 1.07 -1.77; Ir 0.00 -1.26 -2.16; Ir 0.00 3.28 -1.42; Ir -2.72 -1.23 -2.17; Ir 2.72 -1.23 -2.17"}, "saddle on the terrace": {"energy_over_the_terrace_site_eV": 0.169, "nearest_neighbours_A": "2 Ir at 2.42", "distance_beyond_the_edge's_row_A": -3.41, "height_over_the_edge's_row_A": 2.02, "most_displaced_atom_of_the_slab": "Ir, by 0.06 Å", "adatom's_Bader_charge_e": 0.3, "adatom's_Hirshfeld_moment_muB": 0.0, "change_in_the_work_function_eV": -0.42, "adatom's_rough_share_of_the_motion_along_the_path": 0.99, "atoms_around_the_adatom_A": "Cu 0.00 0.00 0.00; Ir 0.73 -0.83 -2.15; Ir -0.68 1.53 -1.75; Ir -2.01 -0.79 -2.12; Ir 2.05 1.48 -1.73; Ir 0.70 3.73 -1.39; Ir -0.66 -3.12 -2.55; Ir -3.38 1.49 -1.76; Ir 3.42 -0.79 -2.15"}, "site at the brink": {"energy_over_the_terrace_site_eV": -0.012, "nearest_neighbours_A": "1 Ir at 2.49, 2 Ir at 2.50", "distance_beyond_the_edge's_row_A": -0.68, "height_over_the_edge's_row_A": 1.96, "most_displaced_atom_of_the_slab": "Ir, by 0.05 Å", "adatom's_Bader_charge_e": 0.25, "adatom's_Hirshfeld_moment_muB": 0.0, "change_in_the_work_function_eV": -0.39, "atoms_around_the_adatom_A": "Cu 0.00 0.00 0.00; Ir 0.00 -1.24 -2.16; Ir 1.39 1.04 -1.80; Ir -1.39 1.04 -1.80; Ir 2.72 -1.22 -2.17; Ir -2.72 -1.22 -2.17"}, "saddle of the descent by a hop": {"energy_over_the_terrace_site_eV": 0.407, "nearest_neighbours_A": "2 Ir at 2.42", "distance_beyond_the_edge's_row_A": 1.17, "height_over_the_edge's_row_A": 1.63, "most_displaced_atom_of_the_slab": "Ir, by 0.07 Å", "adatom's_Bader_charge_e": 0.22, "adatom's_Hirshfeld_moment_muB": 0.0, "change_in_the_work_function_eV": -0.32, "adatom's_rough_share_of_the_motion_along_the_path": 1.0, "atoms_around_the_adatom_A": "Cu 0.00 0.00 0.00; Ir 1.41 -0.85 -1.77; Ir -1.41 -0.85 -1.77; Ir 0.00 0.45 -3.65; Ir 0.00 -3.07 -2.16; Ir 4.07 -0.87 -1.81; Ir -4.07 -0.87 -1.81; Ir 1.36 2.76 -3.36; Ir -1.36 2.76 -3.36; Ir 2.71 0.45 -3.65; Ir -2.71 0.45 -3.65"}, "site at the step's foot": {"energy_over_the_terrace_site_eV": -0.694, "nearest_neighbours_A": "1 Ir at 2.47, 2 Ir at 2.63, 2 Ir at 2.64", "distance_beyond_the_edge's_row_A": 2.3, "height_over_the_edge's_row_A": -0.1, "most_displaced_atom_of_the_slab": "Ir, by 0.12 Å", "adatom's_Bader_charge_e": 0.29, "adatom's_Hirshfeld_moment_muB": 0.0, "change_in_the_work_function_eV": -0.06, "atoms_around_the_adatom_A": "Cu 0.00 0.00 0.00; Ir 0.00 -1.01 -2.25; Ir -1.36 1.33 -1.81; Ir 1.36 1.33 -1.82; Ir -1.35 -2.25 -0.29; Ir 1.35 -2.25 -0.29; Ir -2.73 -0.97 -2.15; Ir 2.73 -0.97 -2.15; Ir 0.00 3.62 -1.44"}, "saddle along the step's foot": {"energy_over_the_terrace_site_eV": -0.148, "nearest_neighbours_A": "1 Ir at 2.41, 1 Ir at 2.42, 2 Ir at 2.82", "distance_beyond_the_edge's_row_A": 2.35, "height_over_the_edge's_row_A": 0.02, "most_displaced_atom_of_the_slab": "Ir, by 0.08 Å", "adatom's_Bader_charge_e": 0.32, "adatom's_Hirshfeld_moment_muB": 0.0, "change_in_the_work_function_eV": -0.11, "adatom's_rough_share_of_the_motion_along_the_path": 0.99, "atoms_around_the_adatom_A": "Cu 0.00 0.00 0.00; Ir 0.00 -2.38 -0.40; Ir 0.00 1.36 -2.00; Ir -1.36 -0.99 -2.27; Ir 1.36 -0.99 -2.27; Ir 2.71 -2.32 -0.42; Ir -2.71 -2.32 -0.42; Ir 2.72 1.32 -1.98; Ir -2.72 1.32 -1.99; Ir 1.36 3.60 -1.58; Ir -1.36 3.60 -1.58"}}, "clean_surface": {"work_function_eV": {"r²SCAN+rVV10": 5.41, "PBEsol": 5.41, "RPBE": 5.15}}, "free_atom": {"moment_muB": {"r²SCAN+rVV10": 1.0, "PBEsol": 1.0, "RPBE": 1.0}}, "notes_on_the_results": {"doubts": ["For the terrace site, saddle on the terrace, saddle along the step's foot and clean slab, the program warned in r²SCAN+rVV10 that it couldn't rule out a lower magnetic state."]}, "run_times": ["r²SCAN+rVV10 relaxation of a bulk metal in the DFT code (1 atoms): 12 s on 8 vCPUs (AMD EPYC).", "r²SCAN+rVV10 relaxation of a clean slab (96 atoms): 2,454 s on 16 vCPUs (AMD EPYC).", "search for sites and paths on the learned potential PET-MAD-S v1.6.0 (97 atoms): 298 s on 8 vCPUs (AMD EPYC).", "r²SCAN+rVV10 single points that steer the search in the DFT code, 4 runs (97 atoms): 445 to 1,545 s each on 16 vCPUs (AMD EPYC, Intel Xeon).", "search for sites and paths on the learned potential PET-MAD-S v1.6.0, corrected to the DFT points so far, 3 runs (97 atoms): 233 to 537 s each on 8 vCPUs (AMD EPYC, Intel Xeon).", "r²SCAN+rVV10 points that settle a minimum, and its search for lower states, in the DFT code, 3 runs (97 atoms): 2,760 to 4,978 s each on 16 vCPUs (AMD EPYC).", "r²SCAN+rVV10 points that settle a saddle, and its search for lower states, in the DFT code, 3 runs (97 atoms): 3,643 to 6,289 s each on 16 vCPUs (AMD EPYC, Intel Xeon).", "r²SCAN+rVV10 single point of a clean slab, with the search for lower states, in the DFT code (96 atoms): 2,422 s on 16 vCPUs (AMD EPYC).", "r²SCAN+rVV10 states of a free atom in the DFT code (1 atoms): 40 s on 8 vCPUs (AMD EPYC).", "r²SCAN+rVV10 single points for the adatom's vibrations in the DFT code, 6 runs (97 atoms): 571 to 1,222 s each on 16 vCPUs (AMD EPYC, AMD EPYC 9755, Intel Xeon, Intel Xeon 6975P-C).", "PBEsol relaxation of a bulk metal in the DFT code (1 atoms): 8 s on 8 vCPUs (AMD EPYC).", "PBEsol relaxation of a clean slab, 2 runs (96 atoms): 67 to 348 s each on 16 vCPUs (AMD EPYC).", "PBEsol single point of a clean slab, with the search for lower states, in the DFT code (96 atoms): 370 s on 16 vCPUs (AMD EPYC).", "PBEsol states of a free atom in the DFT code (1 atoms): 11 s on 8 vCPUs (AMD EPYC).", "PBEsol points that settle a minimum, and its search for lower states, in the DFT code, 3 runs (97 atoms): 386 to 794 s each on 16 vCPUs (AMD EPYC, AMD EPYC 9755, Intel Xeon 6975P-C).", "PBEsol points that settle a saddle, and its search for lower states, in the DFT code, 3 runs (97 atoms): 426 to 891 s each on 16 vCPUs (AMD EPYC, Intel Xeon, Intel Xeon 6975P-C).", "RPBE relaxation of a bulk metal in the DFT code (1 atoms): 9 s on 8 vCPUs (AMD EPYC).", "RPBE relaxation of a clean slab, 2 runs (96 atoms): 52 to 372 s each on 16 vCPUs (AMD EPYC).", "RPBE single point of a clean slab, with the search for lower states, in the DFT code (96 atoms): 360 s on 16 vCPUs (AMD EPYC).", "RPBE states of a free atom in the DFT code (1 atoms): 11 s on 8 vCPUs (AMD EPYC).", "RPBE points that settle a minimum, and its search for lower states, in the DFT code, 3 runs (97 atoms): 523 to 757 s each on 16 vCPUs (AMD EPYC, Intel Xeon).", "RPBE points that settle a saddle, and its search for lower states, in the DFT code, 3 runs (97 atoms): 755 to 1,317 s each on 16 vCPUs (Intel Xeon, Intel Xeon 6975P-C)."]}